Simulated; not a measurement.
{"formula": "KScHBP2O9", "space_group": "P-1", "property": "refractive index and optical absorption", "method": {"name": "r²SCAN by independent particles, moved to HSE06's gap, without excitons, local fields, phonons or spin–orbit coupling", "program": "dft", "known_error": "In our tests on 54 crystals with direct gaps over 1.2 eV, it missed the refractive index measured below the gap by 3% on average, while Abbe numbers were about a quarter too high, and absorption near the edge was often only half the measured."}, "notes": ["The onsets share the error of HSE06's gap. In our tests on 19 crystals other than halides to which it gave over 6 eV, HSE06 missed the measured gap, mostly an edge of absorption, by 0.65 eV on average, and was usually too narrow.", "Coordinates of k are in the reciprocal axes of the conventional cell.", "The remaining notes are on the crystal's structure and ground state.", "The gap in r²SCAN is typically 20 to 30% too narrow, by our tests."], "structure": {"cell": {"a": 5.277, "b": 8.327, "c": 8.33, "alpha": 88.69, "beta": 79.77, "gamma": 86.8}, "sites": [["K", "2i", 0.2208, 0.3205, 0.119], ["Sc", "2i", 0.2201, 0.8027, 0.1983], ["H", "2i", 0.0911, 0.8741, 0.5222], ["B", "2i", 0.3909, 0.7289, 0.5613], ["P", "2i", 0.2868, 0.9427, 0.8068], ["P", "2i", 0.3073, 0.426, 0.7015], ["O", "2i", 0.0384, 0.998, 0.7445], ["O", "2i", 0.0614, 0.3646, 0.8], ["O", "2i", 0.2202, 0.8043, 0.4568], ["O", "2i", 0.2212, 0.8264, 0.952], ["O", "2i", 0.2432, 0.6059, 0.6647], ["O", "2i", 0.3732, 0.3387, 0.5353], ["O", "2i", 0.437, 0.0812, 0.8475], ["O", "2i", 0.4691, 0.8467, 0.6679], ["O", "2i", 0.4677, 0.5921, 0.2063]], "relaxed_in": "r²SCAN", "starting_structure": "a measured one from the Crystallography Open Database"}, "values": {"refractive_index_at_long_wavelengths": 1.6, "electronic_permittivity": 2.55, "refractive_index_at_589_nm": 1.61, "refractive_index_at_589_nm_by_polarisation": {"at 25° from b": 1.6, "at 37° from c": 1.61, "at 23° from a": 1.62}, "birefringence_at_long_wavelengths": 0.017, "birefringence_at_589_nm": 0.019, "abbe_number": 72, "onset_of_direct_absorption_at_1_per_μm_eV": 7.23, "onset_above_band_gap_eV": 0.12, "onset_of_direct_absorption_at_10_per_μm_eV": 7.34, "direct_absorption_at_589_nm_per_μm": 0, "efficiency_of_an_ideal_solar_cell_0.5_μm_thick_by_direct_absorption_percent": 0.0}, "ground_state": {"method": "r²SCAN", "program": "dft", "energy_above_hull_meV_per_atom": 0, "magnetic_order": "none"}, "notes_on_the_results": {"notes": ["Every transition is moved up by 1.52 eV, which makes the least direct gap 7.13 eV, as in HSE06. That is also its band gap, to within 0.02 eV.", "The transition across r²SCAN's least direct gap, at the zone-boundary point k = (0, 0.5, 0), is forbidden or nearly so: its Kane energy 2|p|²/m is under 0.01 eV. The first transition at that point whose mean Kane energy is 1 eV or more lies 0.40 eV higher.", "Some polarisation reaches 1 per μm at 7.19 eV, and at 7.30 eV all of them do, a spread of 0.10 eV. The first polarisation lies at 37° from c and the last at 36° from b, 83° apart.", "Up to 14 eV, the mean ε₂, smoothed, has a peak of 1.8 at 7.6 eV."]}, "run_times": {"this_property": ["HSE06 single point with band energies (30 atoms, 18 k-points, bands at 7 k-points): 34 s on 16 vCPUs (AMD EPYC).", "r²SCAN single point with independent-particle optics, 2 runs (30 atoms, 54 k-points): 16 s (1 k-point for the optics, 68 empty bands) and 4.8 min (97 empty bands) on 16 vCPUs (AMD EPYC).", "Together these used 91 vCPU-minutes."]}}